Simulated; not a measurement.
{"material": "amorphous B₅₃Mg₄₇ oxynitride with 45% N", "nominal_atomic_percent": {"B": 26.07, "Mg": 23.12, "N": 22.86, "O": 27.94}, "how_its_cells_were_made": "The learned potential PET-MAD-S 1.6 cooled 6 melts of about 101 atoms (starting temperature 2700 to 3400 K) at 75 to 93 K/ps, with its pressure corrected to DFT's, to 45% of their starting temperature, and then to 300 K in a few ps. VASP, in r²SCAN+rVV10 without spin, then relaxed each glass's atoms and volume at 0 K. Springs kept the hot anions from pairing. So fast a quench leaves more disorder than a real glass has, and the composition may really crystallise or unmix.", "caution": "Some of these results are doubtful; see the notes after them.", "cell": "Number 6 of 6. One cell's values scatter about the glass's.", "atoms_in_the_cell": {"B": 27, "Mg": 23, "N": 23, "O": 29}, "structure": {"method": "A learned potential's quench, last relaxed in r²SCAN+rVV10 by our DFT code.", "cubic_cell_side_angstrom": 10.437, "positions_angstrom": {"B": [[3.84, 10.17, 0.78], [7.27, 2.9, 8.26], [2.47, 1.42, 7.35], [9.52, 2.89, 5.18], [6.21, 10.4, 0.21], [2.37, 10.12, 9.32], [5.75, 6.63, 10.2], [3.83, 0.1, 5.91], [1.52, 4.79, 0.21], [2.47, 8.26, 0.38], [5.31, 1.44, 2.03], [3.55, 5.12, 3.43], [10.32, 1.36, 9.35], [7.08, 0.44, 3.55], [1.95, 7.09, 6.74], [7.81, 5.15, 7.03], [7.41, 7.68, 6.97], [10.03, 9.49, 0.01], [8.92, 1.41, 7.45], [3.16, 2.36, 2.34], [8.86, 1.65, 2.89], [9.0, 6.11, 3.28], [4.25, 4.39, 5.4], [0.53, 8.17, 5.06], [5.33, 9.25, 4.39], [5.74, 4.05, 6.41], [7.26, 4.64, 10.03]], "Mg": [[0.31, 3.65, 2.9], [1.31, 0.74, 1.35], [4.43, 4.46, 0.95], [6.29, 6.25, 4.65], [1.01, 6.57, 2.48], [8.4, 9.86, 5.46], [6.21, 0.09, 7.54], [4.02, 8.49, 8.21], [4.81, 7.65, 2.04], [3.21, 8.01, 4.76], [2.64, 4.48, 7.98], [8.31, 1.99, 0.51], [8.03, 9.61, 9.17], [0.37, 9.74, 7.42], [9.47, 9.11, 2.84], [7.19, 3.58, 3.72], [8.24, 7.02, 0.74], [5.5, 5.57, 8.1], [2.45, 2.39, 9.92], [0.15, 5.16, 5.8], [2.18, 2.54, 4.77], [0.67, 7.16, 9.49], [9.55, 4.21, 8.99]], "N": [[7.54, 1.58, 7.71], [4.38, 4.34, 6.88], [1.92, 2.12, 2.72], [4.41, 2.58, 1.91], [4.02, 5.82, 2.43], [6.58, 9.85, 4.37], [8.94, 2.81, 2.28], [7.08, 6.4, 6.65], [3.47, 8.88, 1.2], [5.67, 4.28, 4.97], [2.22, 8.69, 9.41], [3.1, 4.48, 4.55], [0.89, 8.04, 6.44], [5.92, 5.17, 10.15], [8.54, 0.45, 3.41], [7.56, 3.27, 9.6], [0.35, 3.21, 5.09], [5.18, 0.27, 1.19], [6.89, 4.04, 7.33], [2.95, 1.19, 6.03], [9.99, 10.4, 9.33], [7.61, 8.95, 7.24], [2.93, 0.51, 10.36]], "O": [[9.86, 2.17, 8.3], [6.34, 1.53, 2.97], [4.5, 9.97, 6.97], [4.07, 9.86, 4.66], [1.64, 7.25, 0.78], [6.31, 7.41, 0.76], [2.02, 0.25, 8.06], [0.49, 2.01, 10.4], [9.77, 8.71, 4.69], [1.44, 7.78, 4.03], [5.0, 7.13, 9.16], [7.55, 0.21, 0.46], [8.25, 2.8, 5.15], [10.14, 5.56, 3.82], [7.75, 5.62, 3.5], [1.59, 5.79, 7.03], [0.76, 5.16, 9.54], [9.42, 8.24, 10.12], [5.93, 9.89, 9.4], [2.79, 4.28, 10.25], [9.53, 0.56, 6.58], [0.01, 9.76, 1.28], [2.32, 2.59, 8.0], [8.38, 5.43, 10.15], [5.15, 7.88, 4.1], [9.24, 7.17, 2.39], [9.15, 5.07, 7.2], [1.07, 4.79, 1.49], [3.29, 7.43, 6.65]]}}, "density": {"method": "The volume that VASP's r²SCAN+rVV10 gave after the learned potential's quench.", "known_error": "It was 4% from the measured density (root mean square) in 45 oxide glasses and dense films.", "g_per_cm3": 2.39}, "thermal_conductivity": {"method": "Calculated by the harmonic theory of Allen and Feldman, in r²SCAN+rVV10 without spin, by our plane-wave PAW DFT code. That relaxed the cell's atoms again at its volume, to 0.003 eV/Å, and found its force constants by perturbation theory, at 500 eV and Γ. They were interpolated to 4×4×4 wavevectors, with the long-ranged forces of the Born charges. A mode's diffusivity sums its couplings to the others by the heat flux, and we gave that sum's delta function a Gaussian's standard deviation of 1.6 meV, which is four spacings of the lower half of the modes. The modes have Bose–Einstein statistics, and the structure is frozen at every temperature. Anharmonicity, the long free paths of sound waves, any electrons' heat and a film's interfaces are left out.", "known_error": "It usually reads low, and it failed its check on films. For about 55 bulk oxide glasses at room temperature, it gave a median 0.8 of the measured value, and 0.65 to 1.1 for eight in ten. About a quarter of those were measured as diffusivities, which we multiplied by our own heat capacities. For 19 oxide and nitride films the median was 0.8 too, but that range was 0.5 to 1.6, and it predicted the changes between one laboratory's films no better than assuming none. In–Zn and In–Ga–Zn oxides read 0.45 to 0.75, and no oxide of Hf or Zr could be checked. Other temperatures are nearly unchecked, and the cold values can be much lower still, as Si₃N₄'s was at 100 K.", "at_300_k_w_per_m_k": 0.933, "along_x_y_and_z_at_300_k_w_per_m_k": [0.914, 0.937, 0.947], "by_temperature_w_per_m_k": {"100 K": 0.473, "150 K": 0.665, "200 K": 0.791, "250 K": 0.874, "300 K": 0.933, "400 K": 1.01, "500 K": 1.05, "600 K": 1.08}}, "dielectric_response": {"method": "Perturbation theory in r²SCAN+rVV10 by our DFT code, on a shifted 2×2×2 mesh, with the ions' part from the harmonic modes at Γ. One soft mode can dominate that part in a cell.", "known_error": "These weren't themselves checked against measurements. In 356 oxide cells both constants were a median 2% above those of a method in VASP, whose static constant erred by about 25% against measured oxides. That one was 1.6 to 1.8 times too high for five of nine films with much La or Zr, and only 0.4 to 0.6 of the four highest measured constants, those of Nb₂O₅, SrTa₂O₆, LaLuO₃ and a bismuth borate.", "electronic_dielectric_constant": 2.99, "static_dielectric_constant": 7.44, "mean_born_charges_e": {"B": 1.83, "Mg": 2.03, "N": -1.97, "O": -1.74}}, "notes_on_the_results": {"caution": ["In this cell, as last relaxed in r²SCAN+rVV10 by our DFT code, boron has only two neighbours within 2 Å at 5 of 27 sites. The learned potential's fast quench often leaves such atoms, which a real glass needn't have. In r²SCAN+rVV10, cells with them typically have a harmonic mode at 1,800 to 2,100 cm⁻¹, which cells without them lack."]}, "run_times": ["r²SCAN+rVV10 relaxation, perturbation theory with a field and Allen–Feldman sums in our DFT code (102 atoms): 392 s on 16 vCPUs (AMD EPYC)."]}